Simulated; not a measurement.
{"formula": "ZrMo4", "space_group": "I4/m", "property": "orbital make-up of the electronic states", "method": {"name": "r²SCAN, with Löwdin's projections of the states", "program": "our DFT code", "known_error": "In our tests on 61 crystals, our DFT code and VASP agreed within 0.05 eV on a centre and 1 point on a share nine times in ten, but another choice of orbitals often changes a share by 10 to 60% of itself, and typically moves a centre by 0.1 eV, or by 0.3 for an early metal's d and 0.7 for a metal's p."}, "notes": ["Our DFT code projects the states on free atoms' orbitals, made orthogonal by Löwdin's method, and our own script averages over energy, so counts and shares are approximate.", "A shell's centre is the mean energy of the middle 80% of its filled states, over all its element's atoms, and its marks are the means around their 10% and 90% points. Its count includes its share of the bonds, so a formally empty shell has one too.", "Energies are from the Fermi level, and states are counted down to −17 eV. A shell may have gaps between its marks, so its centre is a mean and needn't be a level. Weight in a distant band can pull a mark far out, and the centre too.", "Densities of states are of both spins, and are converged to about 5%, except beside narrow peaks and in dips. Those at the Fermi level are averaged over about 0.1 eV, so beside a steep edge they take in its tail.", "The rest of the states lies in shells that aren't named, such as most elements' outer s, or in no orbital, as between the atoms. Most metals' empty p shells aren't projected on, so their neighbours' counts and shares take in part of that weight."], "structure": {"cell": {"a": 7.224, "c": 3.194}, "sites": [["Zr", "2a", 0, 0, 0], ["Mo", "8h", 0.1906, 0.3976, 0]], "relaxed_in": "r²SCAN", "starting_structure": "a calculated one from the Alexandria database"}, "values": {"filled_shells": {"Zr 4d": {"electrons_per_atom": 3.1, "centre_eV": -2.09, "lower_mark_eV": -4.0, "upper_mark_eV": -0.5}, "Mo 4d": {"electrons_per_atom": 5.2, "centre_eV": -2.37, "lower_mark_eV": -4.0, "upper_mark_eV": -0.7}}, "states_at_the_fermi_level_per_eV_per_atom": 0.53, "mean_states_per_eV_per_atom_in_ranges_from_the_fermi_level": {"−1.5 to 0 eV": 1.06, "−0.3 to 0 eV": 0.6, "0 to 0.3 eV": 0.52, "0 to 1.5 eV": 0.67}, "shares_at_the_fermi_level_percent": {"Mo 4d": 67, "Zr 4d": 16, "the rest": 17}, "states_at_the_fermi_level_per_eV_per_atom_of_its_element": {"Zr 4d": 0.43, "Mo 4d": 0.44}}, "ground_state": {"method": "r²SCAN", "program": "our DFT code", "energy_above_hull_meV_per_atom": 72, "magnetic_order": "none"}, "notes_on_the_results": {"notes": ["Within 1.5 eV of the Fermi level the density of states, per eV and atom and averaged over about 0.1 eV, is highest (1.52) at −1.15 eV. Within 1.5 eV of the Fermi level it is lowest (0.49) at +0.35 eV."]}, "run_times": {"this_property": ["Our DFT code, r²SCAN single point with density of states (5 atoms, 12×12×12 k-mesh, 22×22×22 k-mesh for the density of states): 34 s on 16 vCPUs (AMD EPYC)."]}}